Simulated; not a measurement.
{"formula": "Sr6MnN5", "space_group": "P6_3/mcm", "property": "electronic permittivity and Born charges", "method": {"name": "HSE06 perturbation theory, with the ions held, on the structure from r²SCAN, in its magnetic order and averaged over that order's domains", "program": "dft", "known_error": "In our tests of HSE06 on 15 magnetic insulators, beside four in which it gave no value or didn't finish, the electronic permittivity was typically 6% from the measured one, and no crystal's mean error was much over 10%, except in two compounds of Eu, whose values were 20 and 51% too high."}, "notes": ["The indices and the reflectance, at normal incidence, hold well below the gap and above the vibrations, and the polarisability is by Clausius and Mossotti's relation. A single permittivity is a mean over directions, and the single index and the reflectance follow from the mean electronic permittivity. The principal indices are listed lowest first, and the birefringence is their spread.", "Tensors have x along a and y in the plane of a and b, and a Born tensor is that of the atom at its site's listed position, with a row for each direction of the field. An element's sites are numbered in the structure's order.", "The structure's stability wasn't tested in HSE06.", "The remaining notes are on the crystal's structure and ground state.", "r²SCAN can choose the wrong magnetic order, or give one to a crystal that really has none."], "caution": "Some of these results are doubtful; see the notes after them.", "structure": {"cell": {"a": 6.593, "c": 13.14}, "sites": [["Sr", "12k", 0.3943, 0, 0.1202], ["Mn", "2a", 0, 0, 0.25], ["N", "4d", "1/3", "2/3", 0], ["N", "6g", 0.7293, 0, 0.25]], "relaxed_in": "r²SCAN", "starting_structure": "a guess, made by putting other elements into another crystal's structure, and relaxing or resizing it with learned potentials"}, "values": {"electronic_permittivity": 5.71, "refractive_index": 2.39, "principal_refractive_indices": [2.3, 2.3, 2.559], "birefringence": 0.258, "reflectance_below_the_gap": 0.168, "electronic_polarisability_Å3_per_formula_unit": 36.1, "electronic_permittivity_tensor": [[5.29, 0, 0], [0, 5.29, 0], [0, 0, 6.55]], "born_charges_e": [{"site": "Sr", "mean": 2.19, "tensor": [[2.27, 0, -0.23], [0, 2.07, 0], [-0.47, 0, 2.23]]}, {"site": "Mn", "mean": -0.04, "tensor": [[2.09, 0, 0], [0, 2.09, 0], [0, 0, -4.29]]}, {"site": "N1", "mean": -3.12, "tensor": [[-2.98, 0, 0], [0, -2.98, 0], [0, 0, -3.39]]}, {"site": "N2", "mean": -2.29, "tensor": [[-4.2, 0, 0], [0, -1.91, 0], [0, 0, -0.76]]}]}, "ground_state": {"method": "r²SCAN", "program": "dft", "energy_above_hull_meV_per_atom": 11, "magnetic_order": "antiferromagnetic"}, "notes_on_the_results": {"notes": ["Where the gap without exact exchange is narrow or closed, as it is here, HSE06's electronic permittivity can be far off.", "The remaining notes are on the crystal's structure and ground state.", "Without a U, the gap in r²SCAN of a compound with moments on an open d shell can be several times too narrow."]}, "run_times": {"this_property": ["HSE06 single point (48 atoms, 8 k-points, spin-polarised): 2.0 min on 16 vCPUs (AMD EPYC).", "HSE06 DFPT permittivity and Born charges with their ground state (48 atoms, 8 k-points, further k-points of its own for the field's response, spin-polarised): 19 min on 32 vCPUs (Intel Xeon).", "Together these used 10 vCPU-hours."]}}